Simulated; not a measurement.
{"property": "formation energy and charge levels of a defect in a 2D semiconductor or insulator", "host": "monolayer MoSSe (Janus 2H)", "formula": "MoSSe", "defect": "Nb on a site of Mo", "symbol": "Nb_Mo", "series": ["Atoms on a site of Mo, in monolayer MoSSe, with what is put in changing", "Monolayers with Nb on the site of a cation, with the host changing"], "method": "Plane-wave PAW DFT in our DFT code, on a free-standing monolayer that repeats only in its plane, with no symmetry and no vibrations. r²SCAN+rVV10 made 57 rough relaxations in a cell of 48 sites at one k-point, from different sites, remade bonds, random moves and net spins, and from the lowest neutral shapes among 120 relaxations in the learned potential PET-MAD and in another. r²SCAN+rVV10 relaxed the lowest few at each charge in the main cell of 108 sites at Γ, and HSE06, which has no dispersion here, relaxed the lowest few of those, and each charge's shape at the next. r²SCAN+rVV10 also tried HSE06's lowest. rev-vdW-DF2 relaxed only r²SCAN+rVV10's lowest, or failing that HSE06's. Each of these three functionals has its own lattice, which is held. Forces were brought under 0.025 eV/Å. The charges from −2 to +2 were tried. The screened hybrid is a single point on HSE06's structure. It is r²SCAN with a share of exact exchange that follows the sheet's calculated screening, from 6% at short range to 100% at long range. Spin–orbit coupling is only in the values that name it, which are single points with any moment along the normal. Each listed charge's lowest state in the main cell was tested by our DFT code's search for lower electronic states. A charged cell is corrected to a lone defect by our own form of the dielectric-slab correction (after Komsa and others, Phys. Rev. X 4, 031044), with r²SCAN+rVV10's static polarisabilities and the far atoms' potentials.", "lab_check_and_known_error": "This kind missed its lab check for levels, sites and ionisation energies, and passed it for the type of doping. The levels were measured by tunnelling in Mo and W dichalcogenides on substrates, while these sheets are free, and are themselves uncertain by 0.1 to 0.35 eV. With spin–orbit shifts added, HSE06's one-electron levels missed 21 measured depths by 0.30 eV on average (14% of the gap, against a mark of 10%), mostly by being shallower, and ordered 87% of clearly different pairs rightly. Its charge transition levels missed 12 by 0.29 eV (15%), the screened hybrid's by 0.27 (14%), and both ordered only 55% rightly. HSE06 had the measured type of doping in 24 of 26 cases, and the site, shape or spin in 10 of 14, some of them measured on thicker crystals, and two hosts' ionisation energies missed by 3% on average. Before doubtful measurements were set aside those were 25 of 29, 10 of 15 and, for three hosts, 6%. No formation energy was checked against a measurement. In r²SCAN+rVV10, and mostly in Mo and W dichalcogenides, a cell about twice as large moved formation energies and levels by 0.02 eV on average (under 1% of the mean energy or gap), though a shallow carrier's can move by 0.2. In that functional VASP repeated 49 formation energies to 0.02 eV on average (0.7% of their mean size), and 99 levels to under 0.01 eV (0.3% of the gap). In 59 cases from across this kind, a search with three times the starts found an HSE06 state that was over 0.1 eV lower (4% of a typical gap) at 10 of 195 charges, by up to 0.85 eV, though at none in a Mo or W dichalcogenide.", "definitions": "A defect counts as named while its guests stay near their sites and no other atom leaves its own by most of a bond. Other defects of the same atoms, such as swaps, weren't searched in full. Charge transition levels are thermodynamic, between the lowest shapes and spins found at each charge, and include the weakly screened energy of charging a sheet in vacuum. Of the band gaps, only the screened hybrid's and G₀W₀'s have that energy too, so a level just beyond another method's edge (a negative depth) can be inside a free sheet's gap. The screened hybrid's depths can be a few tenths of an eV too large, as its gap is mostly wider than G₀W₀'s and lacks spin–orbit coupling. A substrate or a dielectric would narrow the gap, and make donors and acceptors shallower. A carrier spreads over the cell if its mean weight on the outer half of the atoms is over 60% of that on all. A charge that is only such a carrier isn't counted, and a method that doesn't hold a charge has no value for its levels. A defect that is positive at mid-gap acts as a donor, and one that is negative as an acceptor, while a neutral one may still be a deep trap. There two charges are given where a level lies within 0.1 eV, and a neutral defect's spread carrier counts as given up. The screening length is 2π times the in-plane polarisability. One-electron levels are Kohn–Sham eigenvalues above that method's valence band, aligned by the far atoms with no charge correction. They're among the ten bands on either side of the last filled one, less those that spread over the cell. Without spin or spin–orbit coupling each holds two electrons. HSE06's solid reservoirs have r²SCAN+rVV10's cells, which are scaled to its own minimum unless they hold layers, chains or molecules. In a limit that is rich in one of the host's elements, the monolayer sets the other's, and no further compound is considered. A method in which the monolayer is unstable against its elements has no such limits. Heights count from the bent sheet, and nearest atoms are in Å from the defect's middle, with z along the normal. Moments are Hirshfeld's. A small v is a vacancy.", "notes": ["Nb_Mo(+1) has another spin within 0.05 eV in HSE06, so its spin is undecided.", "At the charge +2, HSE06 didn't hold a further hole at the defect.", "At the charge -2, r²SCAN+rVV10 didn't hold a further electron at the defect.", "In the screened hybrid the charge +1 is stable over less than 0.15 eV, which is within the method's error."], "host_values": {"vacuum": "Energies count from the mean of the two faces' vacuum levels. In HSE06 that of the S face, at positive z, lies 0.78 eV above the Se face's.", "lattice_constants_Å": {"HSE06": [3.215], "r²SCAN+rVV10": [3.237], "rev-vdW-DF2": [3.236]}, "bonds_in_HSE06_Å": {"Mo–S": [2.4], "Mo–Se": [2.5]}, "band_gap_eV": {"HSE06": 2.1, "screened hybrid": 2.59, "r²SCAN+rVV10": 1.67, "rev-vdW-DF2": 1.61, "r²SCAN+rVV10 with spin–orbit coupling": 1.6, "G₀W₀ from r²SCAN, on HSE06's structure": 2.33}, "valence_band_from_the_vacuum_eV": {"HSE06": -6.07, "screened hybrid": -6.33, "r²SCAN+rVV10": -5.88, "rev-vdW-DF2": -5.86, "r²SCAN+rVV10 with spin–orbit coupling": -5.82}, "static_screening_length_in_r²SCAN+rVV10_Å": 46.3, "formation_energy_eV_per_formula_unit": {"HSE06": -2.58, "r²SCAN+rVV10": -2.38, "rev-vdW-DF2": -2.23}}, "formation_energy_when_neutral_eV": {"from bcc Nb and bcc Mo": {"HSE06": -0.44, "r²SCAN+rVV10": -0.46, "rev-vdW-DF2": -0.29}}, "charge_with_the_Fermi_level_at_mid_gap": {"HSE06": "-1", "screened hybrid": "-1", "r²SCAN+rVV10": "-1", "rev-vdW-DF2": "-1"}, "charges_stable_within_the_gap": {"HSE06": [0, -1], "screened hybrid": [1, 0, -1]}, "charge_transition_levels": [{"transition": "(+1/0)", "from_the_vacuum_eV": {"HSE06": -6.23, "screened hybrid": -6.21, "r²SCAN+rVV10": -6.13}, "above_the_valence_band_eV": {"HSE06": -0.16, "screened hybrid": 0.13, "r²SCAN+rVV10": -0.25}, "below_the_conduction_band_eV": {"HSE06": 2.27, "screened hybrid": 2.46, "r²SCAN+rVV10": 1.92}}, {"transition": "(0/-1)", "from_the_vacuum_eV": {"HSE06": -5.42, "screened hybrid": -5.41, "r²SCAN+rVV10": -5.36, "rev-vdW-DF2": -5.4, "r²SCAN+rVV10 with spin–orbit coupling": -5.36}, "above_the_valence_band_eV": {"HSE06": 0.64, "screened hybrid": 0.92, "r²SCAN+rVV10": 0.52, "rev-vdW-DF2": 0.46, "r²SCAN+rVV10 with spin–orbit coupling": 0.46}, "below_the_conduction_band_eV": {"HSE06": 1.46, "screened hybrid": 1.67, "r²SCAN+rVV10": 1.15, "rev-vdW-DF2": 1.16, "r²SCAN+rVV10 with spin–orbit coupling": 1.14}}], "agreement_of_the_methods": "HSE06, r²SCAN+rVV10 and rev-vdW-DF2 agree on the sign of the formation energy from the elements, and span 0.17 eV, or 37% of the largest. HSE06, screened hybrid, r²SCAN+rVV10 and rev-vdW-DF2 agree on its charge at mid-gap. From the vacuum, the 3 functionals' (+1/0) levels span 0.10 eV, or 5% of HSE06's gap. From the vacuum, the 4 functionals' (0/-1) levels span 0.06 eV, or 3% of HSE06's gap.", "states": [{"charge": 1, "method": "HSE06", "net_spin_μB": 2, "structure": "One Nb lies 0.07 Å along the normal from a site of Mo, with 3 S at 2.42 (×2) and 2.45 Å, 3 Se at 2.56 (×2) and 2.58 Å and 6 Mo at 3.21 (×2), 3.28 (×2) and 3.32 (×2) Å.", "largest_moments_μB": ["Nb 0.29", "Mo 0.28", "Mo 0.28", "Mo 0.28", "Mo 0.28", "S 0.06"], "Bader_charges_e": ["Nb +1.66"], "one_electron_levels_in_the_gap_eV": {"HSE06": ["1.89: up, empty, 76% on Mo, 12% on Se, 11% on S", "0.37: down, empty, 61% on Mo, 15% on S, 14% on Se, 10% on Nb", "0.50: down, empty, 49% on Mo, 26% on S, 15% on Nb, 11% on Se"]}, "charge_correction_eV": 0.72, "nearest_atoms": ["Nb 0.00 0.00 0.18", "S 1.69 -0.93 1.65", "S -1.69 -0.93 1.65", "S 0.00 1.96 1.65", "Se 0.00 1.94 -1.53", "Se -1.65 -0.90 -1.57", "Se 1.64 -0.90 -1.57", "Mo 1.61 -2.77 0.11", "Mo -1.61 -2.77 0.11", "Mo 3.28 0.01 0.12", "Mo -3.28 0.01 0.12", "Mo -1.62 2.90 0.13", "Mo 1.62 2.90 0.13"], "next_states_found": [{"higher_by_eV": {"HSE06": 0.02}, "net_spin_μB": 0, "structure": "One Nb lies 0.07 Å along the normal and 0.05 Å sideways from a site of Mo, with 3 S at 2.42 (×2) and 2.45 Å, 3 Se at 2.56 (×2) and 2.58 Å and 6 Mo at 3.21 (×2), 3.28 (×2) and 3.32 (×2) Å. Its moments are opposed (a broken-symmetry state), so this isn't a true gap between multiplets."}]}, {"charge": 0, "method": "HSE06", "net_spin_μB": 1, "structure": "One Nb lies 0.05 Å sideways from a site of Mo, with 3 S at 2.41 and 2.45 (×2) Å, 3 Se at 2.54 and 2.57 (×2) Å and 6 Mo at 3.19 (×2), 3.24 (×2) and 3.32 (×2) Å.", "largest_moments_μB": ["Mo 0.31", "Mo 0.31", "Nb 0.16"], "Bader_charges_e": ["Nb +1.64"], "one_electron_levels_in_the_gap_eV": {"HSE06": ["0.58: down, empty, 52% on Mo, 22% on S, 13% on Nb, 12% on Se"], "r²SCAN+rVV10 with spin–orbit coupling": ["0.14: empty"]}, "nearest_atoms": ["Nb 0.00 0.00 0.14", "S 1.63 -0.94 1.64", "S -0.05 1.94 1.63", "S -1.71 -0.93 1.63", "Se -0.05 1.92 -1.57", "Se -1.69 -0.92 -1.57", "Se 1.60 -0.92 -1.61", "Mo 1.57 -2.78 0.09", "Mo 3.19 0.03 0.09", "Mo 1.58 2.83 0.10", "Mo -1.66 -2.78 0.10", "Mo -1.66 2.88 0.11", "Mo -3.32 -0.01 0.11"]}, {"charge": -1, "method": "HSE06", "net_spin_μB": 0, "structure": "One Nb lies on a site of Mo, with 3 S at 2.44 Å, 3 Se at 2.55 Å and 6 Mo at 3.24 Å.", "Bader_charges_e": ["Nb +1.61"], "one_electron_levels_in_the_gap_eV": {"HSE06": ["0.11 (×3): filled, 62% on Mo, 18% on S, 13% on Se, 7% on Nb"], "r²SCAN+rVV10 with spin–orbit coupling": ["0.11 (×4): filled"]}, "charge_correction_eV": 0.74, "nearest_atoms": ["Nb 0.00 0.00 0.10", "S 0.00 1.91 1.62", "S 1.65 -0.95 1.62", "S -1.65 -0.95 1.62", "Se -1.64 -0.95 -1.61", "Se 0.00 1.89 -1.61", "Se 1.64 -0.94 -1.61", "Mo -1.62 2.81 0.09", "Mo 1.62 -2.80 0.09", "Mo 1.62 2.80 0.09", "Mo -3.24 0.00 0.08", "Mo -1.62 -2.80 0.09", "Mo 3.24 0.00 0.09"]}], "run_times": ["r²SCAN+rVV10 single point in our DFT code (48 atoms): 18 s on 4 vCPUs (AMD EPYC).", "r²SCAN+rVV10 rough relaxations of the search, up to eight in turn, in our DFT code, 14 runs (48 atoms): 60 to 886 s each on 4 vCPUs (AMD EPYC, Intel Xeon).", "relaxations with a learned potential, and not DFT (48 atoms): 5 s on one shared H100.", "relaxations with the learned potential PET-MAD, and not DFT (48 atoms): 88 s on 16 vCPUs (AMD EPYC).", "r²SCAN+rVV10 single point in our DFT code, 5 runs (108 atoms): 32 to 174 s each on 16 vCPUs (AMD EPYC, Intel Xeon).", "r²SCAN+rVV10 relaxation in our DFT code, 6 runs (108 atoms): 74 to 243 s each on 16 vCPUs (AMD EPYC, Intel Xeon).", "HSE06 single point in our DFT code (108 atoms): 18 s on one H200.", "HSE06 relaxation in our DFT code, 5 runs (108 atoms): 11 to 26 s each on one H200.", "HSE06 relaxation in our DFT code (108 atoms): 41 s on one H100.", "HSE06 search for a lower electronic state in our DFT code, 3 runs (108 atoms): 33 to 38 s each on one H200.", "r²SCAN+rVV10 search for a lower electronic state in our DFT code, 3 runs (108 atoms): 274 to 457 s each on 16 vCPUs (AMD EPYC, Intel Xeon).", "screened hybrid single point in our DFT code (108 atoms): 24 s on one H200.", "screened hybrid single point with a search for a lower electronic state in our DFT code, 3 runs (108 atoms): 40 to 90 s each on one H200.", "rev-vdW-DF2 single point in our DFT code (108 atoms): 30 s on 16 vCPUs (AMD EPYC).", "rev-vdW-DF2 relaxation with a search for a lower electronic state in our DFT code, 3 runs (108 atoms): 67 to 208 s each on 16 vCPUs (AMD EPYC, Intel Xeon).", "r²SCAN+rVV10 spin–orbit single point in our DFT code (108 atoms): 14 s on one H200.", "r²SCAN+rVV10 spin–orbit single point with a search for a lower electronic state in our DFT code, 3 runs (108 atoms): 19 to 38 s each on one H200."]}